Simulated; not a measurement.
{"formula": "MgZnTe2", "space_group": "Pmn2_1", "property": "spin–orbit splittings at the band edges", "method": {"name": "r²SCAN with spin–orbit coupling", "program": "dft", "known_error": "In our tests on 11 semiconductors with no atom heavier than tellurium, r²SCAN's split-off energies were typically 5% under the measured ones (in Carrier and Wei, arXiv:cond-mat/0403409), while its gaps are usually too narrow, and its spin splittings have had only one test against measurement (Sakano et al., arXiv:1205.3005)."}, "notes": ["The bands, and so the gap, were made self-consistent with spin–orbit coupling, with no atom moved.", "The remaining notes are on the crystal's structure and ground state.", "The gap in r²SCAN+rVV10 is typically 20 to 30% too narrow, by our tests.", "With spin–orbit coupling a gap in r²SCAN+rVV10 is usually too narrow, so it needn't be nearer the real one than the gap without."], "caution": "The crystal's structure or ground state is in some doubt; see the notes after the results.", "values": {"r²SCAN_gap_without_the_coupling_eV": 2.33, "r²SCAN_gap_with_the_coupling_eV": 2.08, "valence_top_at": "Γ", "conduction_bottom_at": "Γ", "valence_spin_splitting_meV": 0, "valence_spin_splitting_coefficient_α_eV_Å": 0.12, "conduction_spin_splitting_meV": 0, "conduction_spin_splitting_coefficient_α_eV_Å": 0.16}, "structure": {"cell": {"a": 4.396, "b": 7.728, "c": 7.226}, "sites": [["Mg", "2a", 0, 0.086, 0], ["Zn", "2a", 0, 0.4233, 0.4981], ["Te", "2a", 0, 0.0997, 0.617], ["Te", "2a", 0, 0.4262, 0.1305]], "relaxed_in": "r²SCAN+rVV10", "starting_structure": "a calculated one from the Alexandria database"}, "ground_state": {"method": "r²SCAN+rVV10", "program": "dft", "energy_above_hull_meV_per_atom": 21, "magnetic_order": "none"}, "notes_on_the_results": {"notes": ["Without the coupling, the valence edge at Γ has three levels within 62 meV. With it, the second pair of levels there lies 40 meV lower than the first, and the third 750 meV lower. The closest fit to one threefold level has a split-off energy of 729 meV. That doesn't count as a value, since without the coupling another level lies 641 meV lower, and the coupling here may be strong enough to mingle the two.", "Without the coupling, the conduction edge isn't a threefold level that lies clear of the other bands, so it gets no split-off energy.", "Spins at the valence edge: the band's two branches lie within 1 meV of each other. Near Γ they part by 2αk, with a linear coefficient α of 0.12 eV Å along [1 0 0], under 0.05 along [0 1 0], and next to nothing at right angles to both. The spins keep mostly to one axis, along [0 1 0]. Their component along it makes up 93% of their squared length, with each direction of k weighted by its splitting squared. But the spin–orbit field that splits the branches keeps less to one axis than the spins do, since they follow it more fully along some axes than along others. The field's share, which is the largest α² over the sum of α² along α's three principal axes, is 85%, and counts as the overall share. Rashba's pattern makes up 76% of the spins' squared length, with the same weights.", "Spins at the conduction edge: the band's two branches lie within 1 meV of each other. Near Γ they part by 2αk, with a linear coefficient α of 0.16 eV Å across [0 0 1] and next to nothing along it. The spins turn the opposite way to k as k goes round the point, in Dresselhaus's pattern. Their component along any one axis makes up at most 67% of their squared length, with each direction of k weighted by its splitting squared. But the spin–orbit field that splits the branches keeps less to one axis than the spins do, since they follow it more fully along some axes than along others. The field's share, which is the largest α² over the sum of α² along α's three principal axes, is 52%, and counts as the overall share. Rashba's pattern makes up 3% of the spins' squared length, with the same weights.", "The remaining notes are on the crystal's structure and ground state.", "Another structure of this formula, one from Alexandria in space group I-42d, lies 5 meV per atom below the crystal."]}, "run_times": {"this_property": ["r²SCAN single point, 2 runs (8 atoms): 13 s (54 k-points) and 19 s (160 k-points) on 4 vCPUs (AMD EPYC).", "r²SCAN single point with band energies, 2 runs (8 atoms, 54 k-points): 11 s (bands at 4 k-points) and 24 s (bands at 68 k-points) on 4 vCPUs (AMD EPYC).", "r²SCAN+SOC single point with band energies (8 atoms, 54 k-points, with a search for the band edges over many further k-points): 51 s on 16 vCPUs (AMD EPYC).", "Together these used 18 vCPU-minutes."]}}